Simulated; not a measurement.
{"formula": "Cs3Ca2PbF9", "space_group": "P-3m1", "property": "band gap", "method": {"name": "HSE06, without phonons or spin–orbit coupling, but for the values that name the coupling", "program": "dft", "known_error": "In our tests on ten halides of Tl or Pb, HSE06 without spin–orbit coupling missed the measured gap by 0.3 eV on average, either way."}, "notes": ["The change that spin–orbit coupling makes to the gap is from HSE06 made self-consistent with it.", "In our tests on five halides of Tl or Pb, HSE06's gap with the coupling was 0.4 to 1.0 eV narrower than the measured one."], "values": {"band_gap_eV": 6.65, "gap_type": "indirect", "valence_top_at": "H", "conduction_bottom_at": "A", "least_direct_gap_eV": 6.73, "least_direct_gap_at": "A", "band_gap_with_spin_orbit_eV": 5.84, "least_direct_gap_with_spin_orbit_eV": 5.92}, "structure": {"cell": {"a": 6.526, "c": 8.014}, "sites": [["Cs", "1a", 0, 0, 0], ["Cs", "2d", "1/3", "2/3", 0.334], ["Ca", "2d", "1/3", "2/3", 0.8445], ["Pb", "1b", 0, 0, 0.5], ["F", "3e", 0.5, 0, 0], ["F", "6i", 0.1738, 0.8262, 0.6781]], "relaxed_in": "r²SCAN", "starting_structure": "a calculated one from the Alexandria database"}, "ground_state": {"method": "r²SCAN", "program": "dft", "energy_above_hull_meV_per_atom": 5, "band_gap_eV": 5.81, "band_gap_with_spin_orbit_eV": 4.96, "magnetic_order": "none"}, "run_times": {"this_property": ["HSE06 single point with band energies (15 atoms, 18 k-points, bands at 3 k-points): 13 s on 16 vCPUs (AMD EPYC).", "HSE06 single point (15 atoms, 18 k-points): 11 s on 16 vCPUs (AMD EPYC).", "HSE06+SOC single point (15 atoms, 18 k-points): 39 s on 16 vCPUs (AMD EPYC).", "Together these used 17 vCPU-minutes."]}}